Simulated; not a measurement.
{"series": "A molecule parts over two of the surface's atoms (the etchant: X₂; the proton's relay: none; the surface: bare GaAs(110); the earlier steps: 2 × X₂ on one Ga; the atoms to which its halves are drawn: Ga and As)", "what_changes": "the halogen X", "about": "These values are gathered from the members' own records, and the series may have further members that aren't given here. A pair of members is compared in the methods that have both. The methods disagree on it if two put it in opposite orders, each by more than any stated margin, and it's otherwise too close to tell if one is within that margin. Signs are counted likewise. A percentage is null where the mean size is within the margin. Agreement between methods doesn't show that they're right.", "quantities": [{"quantity": "the reaction energy, in eV", "methods_and_checks": ["Plane-wave PAW DFT on slabs in VASP 6.6.1, with no zero-point terms. A learned potential proposed the structures, r²SCAN+rVV10 converged them, and any other method is a single point on those. This sort of step hasn't been checked against measurements. Where 17 saddles from the same search were set against experiments, mostly for small molecules on silicon and metals, r²SCAN+rVV10's energy from the gas was off by 0.38 eV on average (70% of their mean size), and too low in 16. These checks, and any counts of repeated searches, are from calculations in our DFT code, another code. The quickest 26 of 28 steps that were searched afresh in both codes had the same sort of outcome, though in one a search found only a part of the path. Their r²SCAN+rVV10 barriers and other energies differed by a mean 0.018 eV (under 2%), and by at most 0.05 eV but for two reaction energies (0.13 and 0.28 eV), whose searches probably found different products. The other 2 weren't compared. RPBE has no dispersion term, so can put a state that dispersion binds, as it does a large adsorbed molecule, far too high. The methods' agreement is therefore also counted without it."], "members": [{"member": "Cl", "note": "Its own record lists a doubt. On its path the gas has already split at other atoms by the path's start, at -3.36 eV in r²SCAN+rVV10, and the way on to the named cation is uphill. In its path's product the new halogen also bridges to a second cation, Ga53. Its path ends as *GaCl₂–Cl + Cl (on 1 As), where Cl65 is shared with Ga53.", "r²SCAN+rVV10": -3.23, "HSE06-D3(BJ)": -3.16, "rev-vdW-DF2": -3.07, "RPBE": -2.39}, {"member": "Br", "note": "Its own record lists a doubt. In its path's product the new halogen also bridges to a second cation, Ga53. Its path ends as *GaBr₂–Br + Br (on 1 As), where Br65 is shared with Ga53.", "r²SCAN+rVV10": -2.93, "HSE06-D3(BJ)": -3.01, "rev-vdW-DF2": -2.8, "RPBE": -1.98}], "agreement": {"margin": 0.03, "all methods but RPBE": {"on_each_member's_sign": {"agree": 2, "disagree": 0}, "on_each_pair's_order": {"agree": 1, "disagree": 0}}, "all methods": {"on_each_member's_sign": {"agree": 2, "disagree": 0}, "on_each_pair's_order": {"agree": 1, "disagree": 0}}, "HSE06-D3(BJ) against r²SCAN+rVV10": {"on_each_member's_sign": {"agree": 2, "disagree": 0}, "on_each_pair's_order": {"agree": 1, "disagree": 0}, "mean_difference": -0.005, "mean_absolute_difference_as_percent_of_the_mean_size": 2.4, "mean_absolute_difference_in_changes_between_members_as_percent_of_their_mean_size": 50.0}, "rev-vdW-DF2 against r²SCAN+rVV10": {"on_each_member's_sign": {"agree": 2, "disagree": 0}, "on_each_pair's_order": {"agree": 1, "disagree": 0}, "mean_difference": 0.145, "mean_absolute_difference_as_percent_of_the_mean_size": 4.7, "mean_absolute_difference_in_changes_between_members_as_percent_of_their_mean_size": 10.0}, "RPBE against r²SCAN+rVV10": {"on_each_member's_sign": {"agree": 2, "disagree": 0}, "on_each_pair's_order": {"agree": 1, "disagree": 0}, "mean_difference": 0.895, "mean_absolute_difference_as_percent_of_the_mean_size": 29.1, "mean_absolute_difference_in_changes_between_members_as_percent_of_their_mean_size": 36.7}}}]}